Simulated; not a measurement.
{"formula": "MnCuAs", "space_group": "Pnma", "property": "magnetic ordering temperature, exchange couplings and magnons", "method": {"name": "r²SCAN linear response, with a classical Monte Carlo", "program": "The DFT code and UppASD 6.0.2"}, "notes": ["The spins are turned slightly, with all the electrons free to relax, and the energy is mapped on E = −Σ J e·e over pairs of unit vectors, so a positive J favours parallel spins.", "The magnons are from linear spin-wave theory without anisotropy.", "The Curie–Weiss temperature is much rougher than an ordering temperature, and can have the wrong sign where couplings compete.", "A coupling's neighbours are the number of such pairs that an atom of its first site has, on average.", "With the same couplings, quantum spins S would have mean-field and Curie–Weiss temperatures (S + 1)/S times as large as these classical ones.", "The remaining notes are on the crystal's structure and ground state.", "r²SCAN can choose the wrong magnetic order, or give one to a crystal that really has none."], "caution": "Some of these results are doubtful; see the notes after them.", "values": {"neel_temperature_K": 429, "mean_field_temperature_K": 663, "curie_weiss_temperature_K": -1220, "model_keeps_the_order": true, "magnon_bandwidth_meV": 85, "fastest_magnon_speed_km_per_s": 37, "slowest_magnon_speed_km_per_s": 17, "mean_spins_with_what_they_induce_μB": {"Mn": 4.57}, "chief_couplings": [{"pair": "Mn–Mn", "distance_Å": 3.24, "neighbours": 2, "spins": "opposed", "J_meV": -53.1}, {"pair": "Mn–Mn", "distance_Å": 3.44, "neighbours": 2, "spins": "opposed", "J_meV": -15.2}, {"pair": "Mn–Mn", "distance_Å": 3.84, "neighbours": 2, "spins": "parallel", "J_meV": 1.4}, {"pair": "Mn–Mn", "distance_Å": 4.94, "neighbours": 4, "spins": "parallel", "J_meV": -13.0}, {"pair": "Mn–Mn", "distance_Å": 5.07, "neighbours": 2, "spins": "opposed", "J_meV": -6.7}, {"pair": "Mn–Mn", "distance_Å": 5.16, "neighbours": 4, "spins": "opposed", "J_meV": -16.2}, {"pair": "Mn–Mn", "distance_Å": 7.44, "neighbours": 2, "spins": "opposed", "J_meV": -3.3}]}, "measured": ["The measured magnetic order of its Mn atoms is antiferromagnetic, with nearest Mn neighbours antiparallel, at 6 K, by neutron diffraction, on a single crystal (Emmanouilidou et al., arXiv:1708.09340, 2017).", "The measured Néel temperature of its Mn atoms is 360 K, by resistivity and neutron diffraction, on a single crystal of Cu₀.₉₅MnAs (Emmanouilidou et al., arXiv:1708.09340, 2017).", "A real order can be non-collinear, or repeat over a longer distance than any of the few arrangements that are calculated.", "Measured: Néel temperature 312 K (orthorhombic, TiNiSi type, single crystal, approximate)."], "structure": {"cell": {"a": 6.554, "b": 3.845, "c": 7.22}, "sites": [["Mn", "4c", 0.0388, 0.25, 0.1768], ["Cu", "4c", 0.1182, 0.25, 0.5567], ["As", "4c", 0.2425, 0.25, 0.875]], "relaxed_in": "r²SCAN", "starting_structure": "a calculated one from the Materials Project"}, "ground_state": {"method": "r²SCAN", "program": "dft", "energy_above_hull_meV_per_atom": 49, "magnetic_order": "antiferromagnetic"}, "notes_on_the_results": {"notes": ["In this calculation it is an insulator, with a gap of 0.10 eV. That is judged on a k-mesh, between whose points so narrow a gap may close.", "All of one atom's couplings add up to: Mn +171 meV. In such a sum each counts as positive where it favours this order. The model fades them out between 7 and 14 Å, and each sum is of the faded ones, though the chief couplings are given whole. In the model, parallel spins lie 244 meV per spin above this order, with the structure held.", "In the model this order is stable against every small turn, so no spiral, canting or other order lies lower.", "Couplings that oppose this order cancel 32% of those that favour it. The Monte Carlo's figure is sensitive to errors in that share.", "The response is on a k-mesh of 225 points, with a smearing of 0.05 eV. The DFT code warned that this smearing is too wide for a gap on that mesh, so the couplings may be far from those at 0 K.", "For Cr, Mn, Fe and Ni, r²SCAN's couplings are usually too strong (judging by Alaei et al., arXiv:2504.15764). Classical spins order too low, which partly hides that in the temperature.", "The remaining notes are on the crystal's structure and ground state.", "Calculated moments can open a gap as narrow as this crystal's in one that is really a metal, as r²SCAN's do in TaSe₂, though a real gap may also be wider."]}, "run_times": {"this_property": ["r²SCAN single point (12 atoms, 90 k-points, spin-polarised, light settings): 21 s on 4 vCPUs (AMD EPYC).", "r²SCAN single point with exchange couplings (12 atoms, 225 k-points, spin-polarised): 4.5 min on 16 vCPUs (Intel Xeon).", "UppASD, classical Heisenberg Monte Carlo temperature scan with the model's ground state and spin waves (4 spins and 504 couplings per cell, supercells of some thousands of spins): 2.2 min on 2 vCPUs (AMD EPYC).", "Together these used 78 vCPU-minutes."]}}